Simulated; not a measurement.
{"formula": "Ti2PdIn", "space_group": "P4/mmm", "property": "orbital make-up of the electronic states", "method": {"name": "r²SCAN, with Löwdin's projections of the states", "program": "our DFT code", "known_error": "In our tests on 61 crystals, our DFT code and VASP agreed within 0.05 eV on a centre and 1 point on a share nine times in ten, but another choice of orbitals often changes a share by 10 to 60% of itself, and typically moves a centre by 0.1 eV, or by 0.3 for an early metal's d and 0.7 for a metal's p."}, "notes": ["Our DFT code projects the states on free atoms' orbitals, made orthogonal by Löwdin's method, and our own script averages over energy, so counts and shares are approximate.", "A shell's centre is the mean energy of the middle 80% of its filled states, over all its element's atoms, and its marks are the means around their 10% and 90% points. Its count includes its share of the bonds, so a formally empty shell has one too.", "Energies are from the Fermi level, and states are counted down to −12 eV, or −17 for Ti 3d, In 5s and In 5p. A shell may have gaps between its marks, so its centre is a mean and needn't be a level. Weight in a distant band can pull a mark far out, and the centre too.", "Densities of states are of both spins, and are converged to about 5%, except beside narrow peaks and in dips. Those at the Fermi level are averaged over about 0.1 eV, so beside a steep edge they take in its tail.", "The rest of the states lies in shells that aren't named, such as most elements' outer s, or in no orbital, as between the atoms. Most metals' empty p shells aren't projected on, so their neighbours' counts and shares take in part of that weight.", "These states are calculated without spin–orbit coupling, which would split In 5p.", "The remaining notes are on the crystal's structure and ground state.", "r²SCAN can give a metal moments that are too large, or that the real one lacks, and can choose the wrong order."], "caution": "The crystal's structure or ground state is in some doubt; see the notes after the results.", "structure": {"cell": {"a": 4.038, "c": 4.229}, "sites": [["Ti", "2e", 0, 0.5, 0.5], ["Pd", "1a", 0, 0, 0], ["In", "1c", 0.5, 0.5, 0]], "relaxed_in": "r²SCAN", "starting_structure": "a calculated one from the Alexandria database"}, "values": {"filled_shells": {"Ti 3d": {"electrons_per_atom": 2.9, "centre_eV": -1.54, "lower_mark_eV": -4.1, "upper_mark_eV": -0.3}, "Pd 4d": {"electrons_per_atom": 9.2, "centre_eV": -3.49, "lower_mark_eV": -4.4, "upper_mark_eV": -2.0}, "In 5s": {"electrons_per_atom": 1.2, "centre_eV": -6.32, "lower_mark_eV": -7.9, "upper_mark_eV": -1.9}, "In 5p": {"electrons_per_atom": 2.6, "centre_eV": -2.86, "lower_mark_eV": -5.2, "upper_mark_eV": -0.7}}, "states_at_the_fermi_level_per_eV_per_atom": 0.66, "mean_states_per_eV_per_atom_in_ranges_from_the_fermi_level": {"−1.5 to 0 eV": 0.86, "−0.3 to 0 eV": 0.69, "0 to 0.3 eV": 0.83, "0 to 1.5 eV": 0.87}, "shares_at_the_fermi_level_percent": {"Ti 3d": 64, "In 5p": 11, "Pd 4d": 10, "In 5s": 1, "the rest": 15}, "states_at_the_fermi_level_per_eV_per_atom_of_its_element": {"Ti 3d": 0.85, "Pd 4d": 0.25, "In 5s": 0.014, "In 5p": 0.3}}, "ground_state": {"method": "r²SCAN", "program": "our DFT code", "energy_above_hull_meV_per_atom": 11, "magnetic_order": "antiferromagnetic", "kind_of_order_is_decided_in_this_method": false}, "notes_on_the_results": {"notes": ["Within 1.5 eV of the Fermi level the density of states, per eV and atom and averaged over about 0.1 eV, is highest (1.43) at the upper end of that range. Within 1.5 eV of the Fermi level it is lowest (0.62) at +0.45 eV.", "The remaining notes are on the crystal's structure and ground state.", "The magnetic order is undecided, since the lowest states are too close to rank with confidence."]}, "run_times": {"this_property": ["Our DFT code, r²SCAN single point with density of states (8 atoms, 405 k-points, 2,048-point k-mesh for the density of states, spin-polarised): 25 s on 16 vCPUs (AMD EPYC)."]}}